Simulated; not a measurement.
{"formula": "SrZn2Al", "space_group": "Pnma", "property": "electric field gradients and quadrupole couplings", "method": {"name": "r²SCAN", "program": "dft", "known_error": "In our tests on 74 crystals, 83 quadrupole couplings of various elements lay typically 10% from the measured ones, and within 25% four times in five, though small ones can be far off."}, "notes": ["The gradients are for atoms at rest. Vzz is the tensor's principal value of largest size. A coupling is the size of eQVzz/h, for the isotope's tabulated quadrupole moment Q (Stone, IAEA, INDC(NDS)-0833, 2021). A site's number counts its element's sites in the structure's order."], "caution": "Some of these results are doubtful; see the notes after them.", "values": {"sites": {"Sr": {"Vzz_1e21_V_per_m2": 5.25, "asymmetry": 0.64, "isotope": "87Sr", "quadrupole_coupling_size_MHz": 38.7, "highest_NQR_line_MHz": 6.24}, "Zn1": {"Vzz_1e21_V_per_m2": 3.98, "asymmetry": 0.84, "isotope": "67Zn", "quadrupole_coupling_size_MHz": 11.7, "highest_NQR_line_MHz": 3.18}, "Zn2": {"Vzz_1e21_V_per_m2": 2.0, "asymmetry": 0.74, "isotope": "67Zn", "quadrupole_coupling_size_MHz": 5.89, "highest_NQR_line_MHz": 1.63}, "Al": {"Vzz_1e21_V_per_m2": 1.25, "asymmetry": 0.99, "isotope": "27Al", "quadrupole_coupling_size_MHz": 4.44, "highest_NQR_line_MHz": 1.18}}}, "structure": {"cell": {"a": 7.279, "b": 4.182, "c": 11.714}, "sites": [["Sr", "4c", 0.2435, 0.25, 0.2015], ["Zn", "4c", 0.0659, 0.25, 0.9245], ["Zn", "4c", 0.2545, 0.25, 0.4826], ["Al", "4c", 0.4342, 0.25, 0.9234]], "relaxed_in": "r²SCAN", "starting_structure": "a calculated one from the Alexandria database"}, "ground_state": {"method": "r²SCAN", "program": "dft", "energy_above_hull_meV_per_atom": 41, "magnetic_order": "none"}, "notes_on_the_results": {"notes": ["By Löwdin's projections, Al's p orbital along the axis of Vzz holds 0.86 electrons, and the two across it 0.97 each on average. These counts move charge from anions to cations, so they compare only between sites with like neighbours, and to about 0.03 electron. In our tests an imbalance of under 0.2 electron followed the gradient poorly.", "At Sr, Zn1 and Zn2, a coarser mesh of k-points may change the gradient by up to a quarter, or by 0.04 × 10²¹ V/m² where it is small.", "Where the asymmetry is near 1, Vzz's sign and axis say little."]}, "run_times": {"this_property": ["r²SCAN single point with electric field gradients, 2 runs (16 atoms): 17 s (240 k-points) and 20 s (528 k-points) on 16 vCPUs (AMD EPYC).", "r²SCAN single point (16 atoms, 240 k-points): 18 s on 16 vCPUs (AMD EPYC).", "Together these used 15 vCPU-minutes."]}}